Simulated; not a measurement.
{"formula": "Tl2PbThS4", "space_group": "P2/m", "property": "refractive index and optical absorption", "method": {"name": "r²SCAN with spin–orbit coupling, by independent particles, with the shift that would give HSE06's gap without the coupling, and without excitons, local fields or phonons", "program": "dft", "known_error": "In our tests it missed 15 measured gaps of compounds of Tl, Pb or Bi by 0.4 eV on average, mostly too low, and eight refractive indices were 4% too high."}, "notes": ["Each transition is smeared by 0.1 eV, which limits how well an onset is placed.", "The remaining notes are on the crystal's structure and ground state.", "Without spin–orbit coupling, the gap in r²SCAN+rVV10 of a compound of Pb, Bi or Po can be far wider than the real one, as it is in PbTe and Bi₂Te₃.", "With spin–orbit coupling a gap in r²SCAN+rVV10 is usually too narrow, so it needn't be nearer the real one than the gap without."], "caution": "Some of these results are doubtful; see the notes after them.", "structure": {"cell": {"a": 7.293, "b": 4.206, "c": 7.727, "beta": 107.97}, "sites": [["Tl", "1a", 0, 0, 0], ["Tl", "1e", 0.5, 0.5, 0], ["Pb", "1f", 0, 0.5, 0.5], ["Th", "1g", 0.5, 0, 0.5], ["S", "2m", 0.2576, 0, 0.7117], ["S", "2n", 0.2795, 0.5, 0.2926]], "relaxed_in": "r²SCAN+rVV10", "starting_structure": "a calculated one from the Alexandria database"}, "values": {"refractive_index_at_long_wavelengths": 2.89, "electronic_permittivity": 8.33, "refractive_index_at_589_nm": 3.37, "refractive_index_at_589_nm_by_polarisation": {"at 35° from c": 3.23, "at 53° from a": 3.41, "along b": 3.48}, "birefringence_at_long_wavelengths": 0.036, "birefringence_at_589_nm": 0.241, "abbe_number": null, "onset_of_direct_absorption_at_1_per_μm_eV": 1.93, "onset_above_band_gap_eV": 0.48, "onset_of_direct_absorption_at_10_per_μm_eV": 2.72, "direct_absorption_at_589_nm_per_μm": 3.0, "efficiency_of_an_ideal_solar_cell_0.5_μm_thick_by_direct_absorption_percent": 17.5}, "ground_state": {"method": "r²SCAN+rVV10", "program": "dft", "energy_above_hull_meV_per_atom": 24, "magnetic_order": "none"}, "notes_on_the_results": {"notes": ["Every transition is moved up by 0.30 eV, which without the coupling would make the least direct gap 2.17 eV, as in HSE06. The coupling narrows r²SCAN's least direct gap by 0.36 eV, to 1.51 eV, which the shift makes 1.81 eV. It narrows r²SCAN's band gap by 0.35 eV, and the same change turns the 1.80 eV in HSE06 into 1.45 eV.", "The absorption at 589 nm is rough: near that height above the edge, a sum on this k-mesh without the coupling is up to 30% off the converged absorption. The absorption that is given below without the coupling is the converged one.", "Some polarisation reaches 1 per μm at 1.89 eV, and at 2.21 eV all of them do, a spread of 0.32 eV. The first polarisation lies at 44° from a and the last at 36° from c, 80° apart.", "Up to 9 eV, the mean ε₂, smoothed by 0.1 eV, has a peak of 14 at 4.5 eV.", "Light of 589 nm lies above the direct gap, so the index there is the real part of a complex one, which we haven't tested and which can change fast with the wavelength. The mean index rises by 0.2269 from 656 to 486 nm, for an Abbe number of 10.5, which doesn't count, since the crystal absorbs at or near those wavelengths.", "Sunlight (AM1.5G) offers 30.8 mA/cm² above the band gap of 1.45 eV, of which a film 500 nm thick on a mirror, with no reflection at its front, absorbs 16.7 by direct transitions. With only the radiative loss of a perfect absorber with that gap, a film's efficiency would be 17.5%. With so indirect a gap a real film also absorbs with a phonon's help, as silicon does, and could be far more efficient.", "Without the coupling, by the same functional and shift, absorption would reach 1 per μm at 2.26 eV, which is 0.46 eV above its band gap of 1.80 eV; the spread between polarisations would be 0.38 eV; the index at 589 nm would be 3.14; a film's efficiency would be 13.3%."]}, "run_times": {"this_property": ["r²SCAN single point, 2 runs (8 atoms): 11 s (48 k-points) and 21 s (168 k-points) on 4 vCPUs (Intel Xeon).", "r²SCAN single point with band energies, 3 runs (8 atoms, 48 k-points): from 8 s (bands at 10 k-points) to 18 s (bands at 109 k-points) on 4 vCPUs (Intel Xeon), summing to 43 s.", "HSE06 single point with band energies (8 atoms, 72 k-points, bands at 4 k-points): 27 s on 16 vCPUs (Intel Xeon).", "r²SCAN+SOC single point with band energies (8 atoms, 48 k-points, with a search for the band edges over many further k-points): 22 s on 16 vCPUs (Intel Xeon).", "r²SCAN+SOC single point with independent-particle optics (8 atoms, 80 k-points, 2,160-point k-mesh for the optics, 182 bands): 10 min on 16 vCPUs (Intel Xeon).", "r²SCAN single point with independent-particle optics (8 atoms, 80 k-points, 2,160-point k-mesh for the optics, 91 bands): 62 s on 16 vCPUs (Intel Xeon).", "r²SCAN single point with independent-particle optics (8 atoms, 80 k-points, 91 bands, k·p interpolation between the k-points): 91 s on 4 vCPUs (Intel Xeon).", "Together these used 3.5 vCPU-hours."]}}